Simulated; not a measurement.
{"formula": "Ca2InGa", "space_group": "P4/mmm", "property": "plasma frequency and Fermi velocity", "method": {"name": "r²SCAN", "program": "The DFT code and BoltzTraP2 26.3.1", "known_error": "In our tests on 28 metals, its plasma frequencies missed the measured ones by 13% in the median and were mostly too high, most of all in the magnets Fe and FeSn, at 1.7 and 2.6 times the measured."}, "notes": ["BoltzTraP2 interpolated the bands from 455 irreducible k-points. The sums over the Fermi surface are at 300 K, without spin–orbit coupling. The plasma frequency is Drude's, unscreened. All electrons are taken to have one mean free path λ, which isn't calculated. Correlations that make electrons heavier are left out."], "structure": {"cell": {"a": 3.715, "c": 7.606}, "sites": [["Ca", "2g", 0, 0, 0.2664], ["In", "1c", 0.5, 0.5, 0], ["Ga", "1d", 0.5, 0.5, 0.5]], "relaxed_in": "r²SCAN", "starting_structure": "a calculated one from the Alexandria database"}, "values": {"plasma_frequency_eV": 5.81, "rms_fermi_velocity_1e5_m_per_s": 9.18, "resistivity_times_mean_free_path_1e-16_ohm_m2": 13.8, "lowest_plasma_frequency_eV": 5.39, "highest_plasma_frequency_eV": 6.02, "resistivity_times_mean_free_path_along_best_axis_1e-16_ohm_m2": 12.7, "resistivity_times_mean_free_path_along_worst_axis_1e-16_ohm_m2": 16.8}, "ground_state": {"method": "r²SCAN", "program": "dft", "energy_above_hull_meV_per_atom": 32, "magnetic_order": "none"}, "notes_on_the_results": {"notes": ["The plasma frequency is 6.02 eV in the ab plane and 5.39 along c, with a root mean square of 5.81. On their own k-mesh, these sums have 0.40 states per eV and atom at the Fermi level.", "The resistivity times λ is 12.7 × 10⁻¹⁶ Ω m² in the ab plane and 16.8 along c, with a harmonic mean of 13.8."]}, "run_times": {"this_property": ["r²SCAN single point with band energies, 5 runs (4 atoms, 432 k-points): from 10 s (bands at 75 k-points) to 17 s (bands at 320 k-points) on 4 vCPUs (AMD EPYC), summing to 66 s.", "BoltzTraP2, band interpolation and Boltzmann transport, 3 runs (4 atoms, 5 bands): from 13 s (192 irreducible k-points) to 16 s (455 irreducible k-points) on 4 vCPUs (AMD EPYC), summing to 43 s.", "Together these used 7.3 vCPU-minutes."]}}